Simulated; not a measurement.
{"formula": "LaYIrPd", "space_group": "F-43m", "property": "relaxed structure and formation energy", "method": {"name": "r²SCAN", "program": "our DFT code", "known_error": "On alloys and other crystals with few anions or none in our tests, it missed measured formation enthalpies by 0.05 eV per atom and volumes by 1.5% on average. Its competing phases and elements may have used any of our builds. Put on one zero, their energies agreed within 0.13 meV per atom in nine of ten, but about one magnetic run in fifty ended in another state."}, "notes": ["A learned potential took the relaxation's first steps, and DFT finished it. No distortion of lower symmetry was looked for, except any that an order of spins or orbitals brings, so the crystal may be unstable against one.", "The values with spin–orbit coupling rest on a further run, with no atom moved. All the others leave it out. In our tests on six compounds, our DFT code and VASP differed by 0.01 eV per atom on average in the coupling's effect on the formation energy.", "The hull is built from a list of measured and predicted phases of these elements, in the same method. Most of those were relaxed by a learned potential and then loosely by DFT, which in a few left the potential's cell as it was.", "In our tests the cohesive energies of 22 transition metals missed by 0.4 eV per atom on average, and a compound carries its elements' errors in proportion.", "The states at the Fermi level are averaged over about 0.1 eV.", "Our list of phases has no other structure of this formula, so none was compared."], "values": {"formation_energy_eV_per_atom": -0.797, "energy_above_hull_meV_per_atom": 91, "cohesive_energy_eV_per_atom": 5.62, "band_gap_eV": 0.0, "states_at_fermi_level_per_eV_per_atom": 0.56, "unenhanced_sommerfeld_coefficient_mJ_per_K2_per_mol_of_atoms": 1.31, "density_g_per_cm3": 9.86, "volume_Å3_per_atom": 22.17, "magnetic_order": "none", "formation_energy_with_spin_orbit_eV_per_atom": -0.781, "band_gap_with_spin_orbit_eV": 0.0, "states_at_fermi_level_with_spin_orbit_per_eV_per_atom": 0.57, "dimensions_of_bonding": 3, "is_polar": false, "nearest_neighbours_Å": {"La–Ir": 3.07, "Y–Ir": 3.07, "Y–Pd": 3.07}, "neighbours": {"La": "4 Ir at 3.07 Å, 4 Pd at 3.07 Å and 6 Y at 3.54 Å", "Y": "4 Ir at 3.07 Å, 4 Pd at 3.07 Å and 6 La at 3.54 Å", "Ir": "4 Y at 3.07 Å, 4 La at 3.07 Å and 6 Pd at 3.54 Å", "Pd": "4 Y at 3.07 Å, 4 La at 3.07 Å and 6 Ir at 3.54 Å"}, "lowest_mixture_of_other_formulas": [{"formula": "La2IrPd", "space_group": "P2_1/m", "share_of_atoms": 0.5, "formation_energy_eV_per_atom": -0.851, "structure_is_from": "OQMD"}, {"formula": "Y2IrPd", "space_group": "Fm-3m", "share_of_atoms": 0.5, "formation_energy_eV_per_atom": -0.924, "structure_is_from": "the Materials Project"}], "energy_above_that_mixture_meV_per_atom": 91}, "structure": {"cell": {"a": 7.079}, "sites": [["La", "4a", 0, 0, 0], ["Y", "4b", 0.5, 0.5, 0.5], ["Ir", "4c", 0.25, 0.25, 0.25], ["Pd", "4d", 0.75, 0.75, 0.75]], "relaxed_in": "r²SCAN", "before_relaxation": {"source": "a calculated one from the Alexandria database", "space_group": "F-43m", "cell": {"a": 7.112}, "sites": [["La", "4a", 0, 0, 0], ["Y", "4b", 0.5, 0.5, 0.5], ["Ir", "4c", 0.25, 0.25, 0.25], ["Pd", "4d", 0.75, 0.75, 0.75]]}}, "notes_on_the_results": {"notes": ["The formation energy is relative to double hcp La, hcp Y (ferromagnetic in r²SCAN, unlike the real metal; the moments lower that metal by about 40 meV per Y atom), fcc Ir and fcc Pd (ferromagnetic in r²SCAN, unlike the real metal; the moments lower that metal by about 10 meV per Pd atom).", "No lower state came from starting with parallel or opposed spins."]}, "run_times": {"relaxation_and_ground_state": ["The learned potential PET-MAD, first guess at the structure, which DFT may not use (4 atoms): 14 s on 4 vCPUs (Intel Xeon).", "Our DFT code, r²SCAN single point, 9 runs: from 5 s (4 atoms, 8×8×8 k-mesh, light settings) to 27 s (8 atoms, 256 k-points, spin-polarised, light settings) on 4 vCPUs (AMD EPYC), summing to 91 s.", "Our DFT code, r²SCAN relaxation, 2 runs (4 atoms): 8 s (432 k-points, 4 steps) and 17 s (13×13×13 k-mesh, 3 steps) on 4 vCPUs (AMD EPYC).", "Our DFT code, r²SCAN single point with band energies (4 atoms, 8×8×8 k-mesh, bands at 96 k-points): 9 s on 4 vCPUs (AMD EPYC).", "Our DFT code, r²SCAN single point with density of states (4 atoms, 12×12×12 k-mesh): 10 s on 4 vCPUs (AMD EPYC).", "Our DFT code, r²SCAN+SOC single point with density of states (4 atoms, 12×12×12 k-mesh): 12 s on 16 vCPUs (AMD EPYC).", "Together these used 13 vCPU-minutes."]}}